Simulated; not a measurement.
{"material": "amorphous Lu₀.₇Hf₀.₃O₁.₆₅ on Si", "family": "amorphous insulators on silicon, germanium and other cubic channels", "design": {"channel": "Si", "host": "Lu", "guest": "Hf", "share": 0.3, "nitrogen": 0}, "what": "one periodic stack of amorphous Lu₀.₇Hf₀.₃O₁.₆₅ and Si(001), with two interfaces", "formula": "Hf12Lu28O82Si88", "method": "A stack is periodic, with two abrupt interfaces on Si(001), and has no native oxide, interlayer, hydrogen or fixed charge. The insulator has just enough extra anions to take the electrons of the faces' cut bonds. The insulator was melted and quenched between the faces by the learned potential PET-MAD, with every mass set to 25 u, under restraints that keep the channel whole, its back bonds free of anions, the anions apart and the film unpolarised. Then r²SCAN relaxed it for up to about eight steps at one k-point, with the channel's inner planes held, and lined up the two sides by the potentials at their atoms. The insulator's edges are medians over 6 cells of the glass alone, which PET-MAD quenched and r²SCAN relaxed. They are from PBE0 with 1/ε∞ of exact exchange, in one snapshot of PET-MAD's zero-point and 300 K vibrations. The channel's edges are HSE06's at r²SCAN's lattice, with the valence edge raised as spin–orbit coupling raises r²SCAN's. The code is our DFT code, but for the channel's lattice and spin–orbit shift and the glass's ε∞, which are VASP's.", "check_against_measurements": {"summary": "This method failed its check, against internal photoemission from one group on 12 channels and photoemission from seven groups on silicon. Between channels, a change in the insulator's conduction edge over the channel's valence edge was 0.68 eV off (root mean square), where 0.5 was allowed and predicting no change gives 0.70. A change of insulator was 0.69 eV off for electrons, against 0.64, and 0.87 for holes, against 0.92. Without silica, both were about twice as far off as predicting no change. Against internal photoemission, the conduction edges of insulators other than silica lay 0.5 eV too low on silicon, on average, and 0.5 eV too high on germanium. Barriers for holes were 0.7 eV too high on average, and Al₂O₃'s and HfO₂'s on silicon 0.9 to 2.3 eV too high. Nine of the alloy channels weren't compared, SiGe among them. The channel's gap, which the barrier for electrons subtracts, is unchecked, as are the density, the permittivity and the bonds.", "properties": {}}, "caveats": ["The potential feels no long-range field, and it sets where the ions near the interface end up, and so the interface's dipole. Melting eight pairs again in r²SCAN moved their mean barriers by up to 0.7 eV, and the standard errors leave that out.", "A stack has a gap if r²SCAN gives it over 0.3 eV at its one k-point. The others are averaged in, and the mean is unsound if they are the majority.", "By our own rule, a cell is partly crystallised if its cations' strongest Bragg peak is over half a perfect crystal's. Glassy ones have 0.15 to 0.4 of it, and some lie between.", "The hybrid's gaps of these glasses can miss those of real films by about 2 eV either way. Silica's is 9.9 eV against a measured 8.9 (Afanas'ev and Stesmans, 2000)."], "against_photoemission": "This very pair wasn't compared. In the check's Lu₂O₃ on Si, the insulator's conduction edge over the channel's valence edge is 0.32 eV below one group's measured value, and the barrier for holes is 0.57 eV above what follows from that group's gap of the insulator. This design may miss by another amount.", "this_stack": {"electron_barrier_ev": 1.782, "hole_barrier_ev": 2.892, "r2scan_gap_at_one_k_point_ev": 1.316}, "mean_of_all_stacks": {"electron_barrier_ev": 1.542, "hole_barrier_ev": 3.132, "percent_with_a_gap": 100.0}, "partly_crystallised": false, "strongest_bragg_peak_of_the_cations": 0.413, "mean_atom_of_the_channel_faces": {"bonds_to_insulator_anions": 2.0, "bonds_to_insulator_cations": 0.0, "bonds_along_the_face": 0.0, "share_with_under_four_bonds": 0.0}, "largest_force_left_ev_angstrom": 0.098, "quench_ps": 13.8, "structure_from_learned_potential": {"lattice_angstrom": [[10.88, 0.0, 0.0], [0.0, 10.88, 0.0], [0.0, 0.0, 29.393]], "sites_fractional": [["Si", 0.0221, 0.022, 0.4625], ["Si", 0.2313, 0.241, 0.4535], ["Si", 0.0217, 0.5003, 0.4653], ["Si", 0.2385, 0.7018, 0.4672], ["Si", 0.5272, 0.0202, 0.4628], ["Si", 0.723, 0.2379, 0.464], ["Si", 0.5178, 0.5132, 0.4612], ["Si", 0.7207, 0.7276, 0.4732], ["Si", 0.1176, 0.3754, 0.4101], ["Si", 0.3808, 0.1227, 0.4167], ["Si", 0.1314, 0.8657, 0.4234], ["Si", 0.3759, 0.6178, 0.4144], ["Si", 0.6264, 0.3761, 0.4147], ["Si", 0.8739, 0.128, 0.419], ["Si", 0.6337, 0.8744, 0.419], ["Si", 0.8738, 0.6236, 0.4256], ["Si", 0.9924, 0.2468, 0.3685], ["Si", 0.2507, 0.9941, 0.3726], ["Si", 0.998, 0.7485, 0.3749], ["Si", 0.2501, 0.499, 0.3679], ["Si", 0.499, 0.2514, 0.3696], ["Si", 0.7531, 0.9998, 0.3713], ["Si", 0.5018, 0.7529, 0.3715], ["Si", 0.7558, 0.5035, 0.3721], ["Si", 0.125, 0.125, 0.3239], ["Si", 0.375, 0.375, 0.3239], ["Si", 0.125, 0.625, 0.3239], ["Si", 0.375, 0.875, 0.3239], ["Si", 0.625, 0.125, 0.3239], ["Si", 0.875, 0.375, 0.3239], ["Si", 0.625, 0.625, 0.3239], ["Si", 0.875, 0.875, 0.3239], ["Si", 0.0, 0.0, 0.2776], ["Si", 0.25, 0.25, 0.2776], ["Si", 0.0, 0.5, 0.2776], ["Si", 0.25, 0.75, 0.2776], ["Si", 0.5, 0.0, 0.2776], ["Si", 0.75, 0.25, 0.2776], ["Si", 0.5, 0.5, 0.2776], ["Si", 0.75, 0.75, 0.2776], ["Si", 0.125, 0.375, 0.2313], ["Si", 0.375, 0.125, 0.2313], ["Si", 0.125, 0.875, 0.2313], ["Si", 0.375, 0.625, 0.2313], ["Si", 0.625, 0.375, 0.2313], ["Si", 0.875, 0.125, 0.2313], ["Si", 0.625, 0.875, 0.2313], ["Si", 0.875, 0.625, 0.2313], ["Si", 0.0, 0.25, 0.1851], ["Si", 0.25, 0.0, 0.1851], ["Si", 0.0, 0.75, 0.1851], ["Si", 0.25, 0.5, 0.1851], ["Si", 0.5, 0.25, 0.1851], ["Si", 0.75, 0.0, 0.1851], ["Si", 0.5, 0.75, 0.1851], ["Si", 0.75, 0.5, 0.1851], ["Si", 0.125, 0.125, 0.1388], ["Si", 0.375, 0.375, 0.1388], ["Si", 0.125, 0.625, 0.1388], ["Si", 0.375, 0.875, 0.1388], ["Si", 0.625, 0.125, 0.1388], ["Si", 0.875, 0.375, 0.1388], ["Si", 0.625, 0.625, 0.1388], ["Si", 0.875, 0.875, 0.1388], ["Si", 0.0019, 0.0046, 0.0906], ["Si", 0.2467, 0.2484, 0.0902], ["Si", 0.0061, 0.4969, 0.0914], ["Si", 0.2528, 0.746, 0.0912], ["Si", 0.504, 0.9984, 0.092], ["Si", 0.7539, 0.2445, 0.0915], ["Si", 0.5032, 0.5009, 0.0917], ["Si", 0.7485, 0.7491, 0.0923], ["Si", 0.1273, 0.3758, 0.0395], ["Si", 0.3784, 0.1218, 0.0465], ["Si", 0.1301, 0.877, 0.0464], ["Si", 0.3808, 0.6236, 0.0424], ["Si", 0.6289, 0.3705, 0.0475], ["Si", 0.8808, 0.1295, 0.0397], ["Si", 0.6289, 0.8753, 0.0434], ["Si", 0.8772, 0.6236, 0.0485], ["Si", 0.9699, 0.2886, 0.9896], ["Si", 0.27, 0.9849, 0.9987], ["Si", 0.9905, 0.7612, 0.0036], ["Si", 0.2905, 0.4683, 0.9956], ["Si", 0.4943, 0.256, 0.0007], ["Si", 0.782, 0.9713, 0.9973], ["Si", 0.4814, 0.7758, 0.9964], ["Si", 0.7612, 0.4897, 0.0027], ["O", 0.2543, 0.0374, 0.7604], ["O", 0.8884, 0.8637, 0.9814], ["O", 0.1942, 0.3555, 0.587], ["O", 0.9348, 0.4211, 0.6262], ["Lu", 0.2436, 0.9683, 0.6209], ["O", 0.3161, 0.3612, 0.681], ["Lu", 0.9054, 0.1827, 0.6438], ["Lu", 0.7413, 0.4227, 0.6612], ["O", 0.8962, 0.9918, 0.6391], ["O", 0.5665, 0.3081, 0.7577], ["O", 0.0221, 0.7518, 0.8703], ["O", 0.6212, 0.1321, 0.4786], ["O", 0.7653, 0.7565, 0.871], ["O", 0.0226, 0.1044, 0.7391], ["Lu", 0.2014, 0.2071, 0.7213], ["O", 0.0111, 0.634, 0.7774], ["Lu", 0.6564, 0.8765, 0.8067], ["Lu", 0.123, 0.2122, 0.5443], ["O", 0.2241, 0.5915, 0.6115], ["O", 0.2166, 0.0422, 0.9523], ["O", 0.9658, 0.9869, 0.5106], ["O", 0.743, 0.3142, 0.5116], ["O", 0.4993, 0.1853, 0.5926], ["Hf", 0.1401, 0.855, 0.8346], ["Lu", 0.6477, 0.1242, 0.9005], ["O", 0.8278, 0.4933, 0.7208], ["O", 0.2545, 0.1238, 0.5802], ["Lu", 0.8918, 0.6314, 0.8353], ["Hf", 0.3418, 0.2473, 0.6202], ["Lu", 0.1901, 0.6177, 0.7463], ["O", 0.3621, 0.0959, 0.6653], ["O", 0.7481, 0.6957, 0.6707], ["O", 0.5426, 0.5347, 0.7779], ["Lu", 0.5846, 0.3408, 0.5619], ["O", 0.2046, 0.8662, 0.6828], ["O", 0.3018, 0.5217, 0.798], ["Lu", 0.4666, 0.7889, 0.5453], ["O", 0.3678, 0.6043, 0.7115], ["O", 0.9842, 0.4296, 0.5122], ["Hf", 0.6518, 0.638, 0.9051], ["Lu", 0.1466, 0.621, 0.9065], ["O", 0.1077, 0.3715, 0.75], ["O", 0.4794, 0.9471, 0.5061], ["O", 0.6804, 0.5691, 0.9677], ["O", 0.5284, 0.7483, 0.9446], ["O", 0.8459, 0.4414, 0.8142], ["O", 0.7598, 0.9674, 0.7489], ["Hf", 0.897, 0.6591, 0.7258], ["O", 0.7353, 0.2851, 0.8767], ["O", 0.5055, 0.0312, 0.7727], ["O", 0.7675, 0.9994, 0.8515], ["O", 0.5557, 0.1904, 0.9579], ["Lu", 0.2874, 0.4854, 0.5437], ["O", 0.0541, 0.6989, 0.9608], ["Hf", 0.084, 0.9303, 0.7329], ["O", 0.2703, 0.226, 0.8568], ["Lu", 0.1366, 0.1377, 0.8976], ["Lu", 0.9113, 0.0768, 0.8087], ["O", 0.7483, 0.0037, 0.9444], ["O", 0.4223, 0.4152, 0.595], ["O", 0.4703, 0.4505, 0.5082], ["Lu", 0.9099, 0.3381, 0.7546], ["O", 0.3897, 0.3581, 0.9872], ["O", 0.1295, 0.133, 0.473], ["O", 0.2576, 0.5143, 0.9458], ["Lu", 0.0835, 0.7276, 0.6325], ["O", 0.0631, 0.5985, 0.6891], ["O", 0.5337, 0.7739, 0.8594], ["O", 0.6773, 0.0681, 0.671], ["O", 0.1003, 0.229, 0.659], ["O", 0.7825, 0.2156, 0.788], ["O", 0.5367, 0.6645, 0.5958], ["O", 0.2832, 0.7306, 0.8652], ["O", 0.4026, 0.8856, 0.6002], ["O", 0.3737, 0.8808, 0.9783], ["O", 0.0008, 0.8996, 0.7918], ["O", 0.2536, 0.3181, 0.5003], ["Lu", 0.9088, 0.9081, 0.5729], ["O", 0.8064, 0.2652, 0.6982], ["Hf", 0.4296, 0.4183, 0.739], ["O", 0.9498, 0.8289, 0.6997], ["O", 0.6021, 0.6323, 0.478], ["Hf", 0.8658, 0.376, 0.5643], ["Hf", 0.366, 0.1067, 0.8142], ["O", 0.0562, 0.4846, 0.8663], ["Lu", 0.3917, 0.902, 0.7308], ["O", 0.3332, 0.2739, 0.7735], ["Hf", 0.9019, 0.3686, 0.8811], ["Lu", 0.4086, 0.8826, 0.8971], ["Lu", 0.66, 0.3871, 0.8169], ["Hf", 0.4406, 0.6407, 0.8234], ["O", 0.0972, 0.8816, 0.5893], ["O", 0.7565, 0.7125, 0.7705], ["O", 0.9472, 0.2107, 0.5711], ["Lu", 0.1782, 0.3682, 0.8197], ["O", 0.8102, 0.5304, 0.8927], ["O", 0.4857, 0.7702, 0.775], ["O", 0.0084, 0.2469, 0.8395], ["O", 0.5588, 0.4846, 0.6842], ["O", 0.0035, 0.2571, 0.9355], ["O", 0.7271, 0.5054, 0.583], ["Lu", 0.5922, 0.6677, 0.7232], ["Hf", 0.7253, 0.6923, 0.5979], ["Lu", 0.8788, 0.8936, 0.9004], ["O", 0.7411, 0.7661, 0.5264], ["O", 0.2686, 0.9785, 0.8536], ["Lu", 0.4126, 0.5694, 0.6404], ["O", 0.8617, 0.3931, 0.9779], ["O", 0.6975, 0.8804, 0.6076], ["Lu", 0.1175, 0.4281, 0.65], ["O", 0.2124, 0.8029, 0.7712], ["O", 0.5517, 0.53, 0.8643], ["O", 0.3138, 0.6996, 0.5157], ["O", 0.1391, 0.59, 0.4818], ["O", 0.5562, 0.8547, 0.6907], ["Hf", 0.7644, 0.9063, 0.68], ["O", 0.4935, 0.0466, 0.8658], ["Lu", 0.6621, 0.1431, 0.7376], ["O", 0.0255, 0.9974, 0.8704], ["O", 0.7376, 0.283, 0.6063], ["O", 0.9111, 0.7191, 0.5969], ["Lu", 0.5396, 0.011, 0.6262]]}, "structure_after_r2scan": {"lattice_angstrom": [[10.88, 0.0, 0.0], [0.0, 10.88, 0.0], [0.0, 0.0, 29.393]], "sites_fractional": [["Si", 0.0181, 0.0264, 0.4628], ["Si", 0.2313, 0.2446, 0.4542], ["Si", 0.0203, 0.4994, 0.465], ["Si", 0.2305, 0.7084, 0.4662], ["Si", 0.5347, 0.0221, 0.4668], ["Si", 0.7197, 0.2484, 0.4622], ["Si", 0.5098, 0.5234, 0.4599], ["Si", 0.7222, 0.7266, 0.4716], ["Si", 0.1185, 0.3765, 0.4099], ["Si", 0.3816, 0.1213, 0.4201], ["Si", 0.1251, 0.8694, 0.4232], ["Si", 0.369, 0.6251, 0.4137], ["Si", 0.6187, 0.382, 0.4139], ["Si", 0.8721, 0.1337, 0.4192], ["Si", 0.6327, 0.8755, 0.42], ["Si", 0.8724, 0.6214, 0.4249], ["Si", 0.9935, 0.2476, 0.3682], ["Si", 0.2514, 0.9954, 0.3733], ["Si", 0.9971, 0.7478, 0.3742], ["Si", 0.2496, 0.4998, 0.3674], ["Si", 0.4968, 0.2488, 0.3701], ["Si", 0.7524, 0.0015, 0.3716], ["Si", 0.502, 0.7546, 0.3713], ["Si", 0.754, 0.5028, 0.3713], ["Si", 0.125, 0.125, 0.3239], ["Si", 0.375, 0.375, 0.3239], ["Si", 0.125, 0.625, 0.3239], ["Si", 0.375, 0.875, 0.3239], ["Si", 0.625, 0.125, 0.3239], ["Si", 0.875, 0.375, 0.3239], ["Si", 0.625, 0.625, 0.3239], ["Si", 0.875, 0.875, 0.3239], ["Si", 0.0, 0.0, 0.2776], ["Si", 0.25, 0.25, 0.2776], ["Si", 0.0, 0.5, 0.2776], ["Si", 0.25, 0.75, 0.2776], ["Si", 0.5, 0.0, 0.2776], ["Si", 0.75, 0.25, 0.2776], ["Si", 0.5, 0.5, 0.2776], ["Si", 0.75, 0.75, 0.2776], ["Si", 0.125, 0.375, 0.2313], ["Si", 0.375, 0.125, 0.2313], ["Si", 0.125, 0.875, 0.2313], ["Si", 0.375, 0.625, 0.2313], ["Si", 0.625, 0.375, 0.2313], ["Si", 0.875, 0.125, 0.2313], ["Si", 0.625, 0.875, 0.2313], ["Si", 0.875, 0.625, 0.2313], ["Si", 0.0, 0.25, 0.1851], ["Si", 0.25, 0.0, 0.1851], ["Si", 0.0, 0.75, 0.1851], ["Si", 0.25, 0.5, 0.1851], ["Si", 0.5, 0.25, 0.1851], ["Si", 0.75, 0.0, 0.1851], ["Si", 0.5, 0.75, 0.1851], ["Si", 0.75, 0.5, 0.1851], ["Si", 0.125, 0.125, 0.1388], ["Si", 0.375, 0.375, 0.1388], ["Si", 0.125, 0.625, 0.1388], ["Si", 0.375, 0.875, 0.1388], ["Si", 0.625, 0.125, 0.1388], ["Si", 0.875, 0.375, 0.1388], ["Si", 0.625, 0.625, 0.1388], ["Si", 0.875, 0.875, 0.1388], ["Si", 0.0011, 0.0045, 0.091], ["Si", 0.2453, 0.2491, 0.0906], ["Si", 0.0049, 0.4974, 0.0917], ["Si", 0.2518, 0.7465, 0.0917], ["Si", 0.5021, 0.9998, 0.0924], ["Si", 0.7525, 0.2453, 0.0919], ["Si", 0.5025, 0.5007, 0.0921], ["Si", 0.7477, 0.7495, 0.0928], ["Si", 0.1245, 0.3753, 0.0399], ["Si", 0.3755, 0.1225, 0.0467], ["Si", 0.1274, 0.8757, 0.0468], ["Si", 0.3781, 0.6228, 0.0434], ["Si", 0.6256, 0.3691, 0.0478], ["Si", 0.878, 0.129, 0.0404], ["Si", 0.6261, 0.8752, 0.0444], ["Si", 0.8746, 0.6229, 0.0489], ["Si", 0.9664, 0.2868, 0.991], ["Si", 0.2675, 0.9837, 0.0001], ["Si", 0.9863, 0.7612, 0.0045], ["Si", 0.286, 0.4694, 0.9968], ["Si", 0.4897, 0.2571, 0.0008], ["Si", 0.7777, 0.9717, 0.9986], ["Si", 0.4788, 0.7744, 0.9984], ["Si", 0.7582, 0.4885, 0.0041], ["O", 0.2438, 0.0338, 0.7606], ["O", 0.8837, 0.8642, 0.9831], ["O", 0.1747, 0.3644, 0.5865], ["O", 0.9119, 0.4352, 0.6237], ["Lu", 0.2468, 0.9793, 0.6234], ["O", 0.2948, 0.3748, 0.6795], ["Lu", 0.8853, 0.1837, 0.6421], ["Lu", 0.7258, 0.424, 0.6597], ["O", 0.8534, 0.9957, 0.6397], ["O", 0.5518, 0.2971, 0.757], ["O", 0.0068, 0.7445, 0.8694], ["O", 0.6276, 0.1371, 0.4786], ["O", 0.7521, 0.75, 0.8722], ["O", 0.0125, 0.1054, 0.7408], ["Lu", 0.1865, 0.21, 0.7201], ["O", 0.9945, 0.638, 0.7775], ["Lu", 0.6412, 0.8715, 0.8077], ["Lu", 0.1066, 0.2178, 0.5421], ["O", 0.2133, 0.6062, 0.6119], ["O", 0.2164, 0.0365, 0.9524], ["O", 0.9675, 0.9967, 0.5127], ["O", 0.7316, 0.3294, 0.5092], ["O", 0.4762, 0.2092, 0.5869], ["Hf", 0.1277, 0.8495, 0.8354], ["Lu", 0.6378, 0.1163, 0.9006], ["O", 0.8172, 0.4924, 0.719], ["O", 0.2349, 0.1326, 0.5804], ["Lu", 0.8736, 0.6246, 0.834], ["Hf", 0.3216, 0.2628, 0.6181], ["Lu", 0.1731, 0.6024, 0.75], ["O", 0.307, 0.1293, 0.6669], ["O", 0.7375, 0.6939, 0.6694], ["O", 0.5234, 0.5193, 0.7805], ["Lu", 0.567, 0.367, 0.5597], ["O", 0.2079, 0.8684, 0.6843], ["O", 0.2781, 0.5252, 0.8068], ["Lu", 0.4631, 0.7909, 0.5466], ["O", 0.3537, 0.5998, 0.7159], ["O", 0.9822, 0.4266, 0.5121], ["Hf", 0.64, 0.6312, 0.9062], ["Lu", 0.134, 0.6168, 0.9064], ["O", 0.0951, 0.3827, 0.754], ["O", 0.5125, 0.9634, 0.5169], ["O", 0.6767, 0.5663, 0.9688], ["O", 0.5235, 0.7453, 0.9466], ["O", 0.8366, 0.4307, 0.8127], ["O", 0.733, 0.9546, 0.7427], ["Hf", 0.8865, 0.6627, 0.7244], ["O", 0.7258, 0.275, 0.8758], ["O", 0.494, 0.0185, 0.7737], ["O", 0.7579, 0.9922, 0.8512], ["O", 0.5494, 0.1912, 0.9576], ["Lu", 0.2701, 0.4978, 0.5433], ["O", 0.0442, 0.7016, 0.96], ["Hf", 0.0784, 0.931, 0.7341], ["O", 0.2628, 0.2207, 0.8571], ["Lu", 0.1307, 0.1304, 0.8982], ["Lu", 0.9036, 0.0776, 0.8109], ["O", 0.7427, 0.0027, 0.9456], ["O", 0.4044, 0.4338, 0.5946], ["O", 0.4553, 0.4655, 0.5069], ["Lu", 0.8991, 0.3319, 0.7503], ["O", 0.3869, 0.361, 0.9872], ["O", 0.1275, 0.1364, 0.4723], ["O", 0.2487, 0.5179, 0.9476], ["Lu", 0.0743, 0.7423, 0.6378], ["O", 0.0504, 0.5977, 0.6902], ["O", 0.5203, 0.767, 0.862], ["O", 0.6121, 0.0515, 0.6665], ["O", 0.0557, 0.255, 0.6672], ["O", 0.771, 0.2066, 0.7848], ["O", 0.5268, 0.6681, 0.5965], ["O", 0.2696, 0.7314, 0.8687], ["O", 0.4098, 0.9106, 0.5982], ["O", 0.3717, 0.8796, 0.9809], ["O", 0.9913, 0.9024, 0.7922], ["O", 0.2465, 0.3228, 0.5015], ["Lu", 0.9005, 0.9126, 0.574], ["O", 0.777, 0.2593, 0.6953], ["Hf", 0.4178, 0.411, 0.7371], ["O", 0.9564, 0.8246, 0.6983], ["O", 0.5977, 0.6388, 0.4782], ["Hf", 0.8526, 0.3785, 0.5623], ["Hf", 0.354, 0.1014, 0.8133], ["O", 0.0427, 0.4761, 0.8683], ["Lu", 0.3793, 0.8808, 0.7336], ["O", 0.3184, 0.2731, 0.7728], ["Hf", 0.8917, 0.362, 0.8822], ["Lu", 0.3951, 0.8785, 0.8988], ["Lu", 0.6509, 0.3741, 0.8161], ["Hf", 0.4271, 0.6309, 0.827], ["O", 0.083, 0.9039, 0.5979], ["O", 0.7458, 0.7045, 0.7727], ["O", 0.9324, 0.2149, 0.5711], ["Lu", 0.1652, 0.3631, 0.822], ["O", 0.7953, 0.5204, 0.8916], ["O", 0.4765, 0.7567, 0.7786], ["O", 0.9989, 0.2382, 0.8421], ["O", 0.5443, 0.4797, 0.6845], ["O", 0.9984, 0.252, 0.9371], ["O", 0.7098, 0.5072, 0.5802], ["Lu", 0.5862, 0.6517, 0.7274], ["Hf", 0.7219, 0.6905, 0.5958], ["Lu", 0.8688, 0.8845, 0.9014], ["O", 0.7519, 0.7605, 0.5247], ["O", 0.2564, 0.9756, 0.8533], ["Lu", 0.3964, 0.5809, 0.6428], ["O", 0.8591, 0.3922, 0.9789], ["O", 0.6824, 0.8751, 0.5998], ["Lu", 0.0947, 0.4389, 0.6484], ["O", 0.2004, 0.7958, 0.7725], ["O", 0.5399, 0.5218, 0.8663], ["O", 0.305, 0.7157, 0.5149], ["O", 0.1352, 0.5927, 0.4827], ["O", 0.5374, 0.8201, 0.6936], ["Hf", 0.7142, 0.9002, 0.6769], ["O", 0.4825, 0.0405, 0.8662], ["Lu", 0.6439, 0.1362, 0.7342], ["O", 0.0157, 0.9898, 0.873], ["O", 0.7193, 0.2828, 0.6034], ["O", 0.9055, 0.7252, 0.5989], ["Lu", 0.5583, 0.0354, 0.5975]]}, "definitions": "The barrier for holes is the channel's valence edge less the insulator's, and that for electrons is the insulator's conduction edge less the channel's. By our own rule, the glass's valence edge passes over one filled level for every 20 anions, which in oxides usually puts it 0.2 to 0.7 eV under the highest, and with nitrogen can put it further. Its conduction edge passes over up to as many empty levels that are spread over fewer than ten atoms.", "run_times": ["r²SCAN and HSE06 on the channel's crystal in our DFT code (8 atoms): 26 s on 16 vCPUs (Intel Xeon).", "melt, quench and vibrations of the glass with PET-MAD, 6 runs (98 atoms): 1,496 to 2,487 s each on 4 vCPUs (AMD EPYC, Intel Xeon).", "r²SCAN relaxation of the glass in our DFT code, 6 runs (98 atoms): 164 to 827 s each on 16 vCPUs (AMD EPYC, Intel Xeon).", "levels of the glass in our DFT code, once with HSE06 and twice with dielectric-dependent PBE0, 6 runs (98 atoms): 479 to 1,295 s each on 16 vCPUs (AMD EPYC, Intel Xeon).", "melt and quench of the insulator on the channel with PET-MAD, 10 runs (210 atoms): 460 to 1,315 s each on 16 vCPUs (AMD EPYC, Intel Xeon).", "r²SCAN relaxation of the stack in our DFT code, 10 runs (210 atoms): 131 to 316 s each on 16 vCPUs (AMD EPYC, Intel Xeon)."]}